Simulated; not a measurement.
{"formula": "Mn3FeN4", "space_group": "I-42m", "property": "magnetic ground state among collinear orders", "method": {"name": "r²SCAN", "program": "dft", "known_error": "On metals of V to Ni other than oxides and halides in our tests, it told rightly whether a magnet has a net moment or is an antiferromagnet in 82 of 96, made strong magnets' net moments 14% too large on average, and gave moments to 13 of 22 that have no magnetic order. Its competing phases and elements may have used any of our builds. Put on one zero, their energies agreed within 0.13 meV per atom in nine of ten, but about one magnetic run in fifty ended in another state."}, "notes": ["The moments are spins alone, and a site's is that within a sphere whose radius is about 0.4 of its atom's shortest bond.", "A label such as Mn1 counts that element's sites, in the structure's order.", "The polarisation is averaged over about 0.1 eV.", "Moments that are too large can reverse the polarisation's sign, as they do in iron.", "In our tests r²SCAN made most magnetic metals' net moments too large, a few by over half. A weak moment can be several times too large, and even a large one may not be real.", "r²SCAN's large moments on Mn made several metals' volumes over 5% too large in our tests."], "caution": "Some of these results are doubtful; see the notes after them.", "values": {"magnetic_order": "ferrimagnetic", "kind_of_order_is_decided_in_this_method": true, "net_moment_μB_per_formula_unit": 7.0, "magnetisation_T": 0.92, "site_moments_μB": {"Mn1": 2.88, "Mn2": 3.08, "Fe": -2.85, "N": -0.13}, "spin_polarisation_at_fermi_level_percent": 95, "list_of_orders": [{"order": "the ground state's order (spins opposed in all of the Fe–Mn1 pairs at 3.13 Å, none of the Mn2–Mn2 pairs at 3.13 Å, none of the Mn1–Mn2 pairs at 3.16 Å and all of the Fe–Mn1 pairs at 4.50 Å)", "energy_meV_per_magnetic_atom": 0}, {"order": "spins opposed in half of the Fe–Mn1 pairs at 3.13 Å, half of the Mn2–Mn2 pairs at 3.13 Å, half of the Mn1–Mn2 pairs at 3.16 Å and none of the Fe–Mn1 pairs at 4.50 Å", "energy_meV_per_magnetic_atom": 89}, {"order": "spins opposed in half of the Fe–Mn1 pairs at 3.13 Å, half of the Mn2–Mn2 pairs at 3.13 Å, half of the Mn1–Mn2 pairs at 3.16 Å and all of the Fe–Mn1 pairs at 4.50 Å", "energy_meV_per_magnetic_atom": 92}]}, "structure": {"cell": {"a": 4.427, "c": 8.998}, "sites": [["Mn", "2a", 0, 0, 0], ["Mn", "4d", 0, 0.5, 0.25], ["Fe", "2b", 0, 0, 0.5], ["N", "8i", 0.252, 0.252, 0.377]], "relaxed_in": "r²SCAN", "starting_structure": "a calculated one from the Alexandria database"}, "ground_state": {"method": "r²SCAN", "program": "dft", "energy_above_hull_meV_per_atom": 69}, "notes_on_the_results": {"notes": ["By their coarse meshes of k-points, the list's energies can be several meV off.", "Spins are opposed in all of the Fe–Mn1 pairs at 3.13 Å and in none of the Mn2–Mn2 pairs at 3.13 Å.", "This is the lowest state found from 14 collinear starts. The list's distances and energies, per Mn or Fe atom, are from rougher runs with fewer k-points, on the structure relaxed from parallel spins. Some spins of a parallel start turned over by themselves, so there is no relaxed parallel state to compare with. The list leaves out further states, from +102 up.", "The minority spin has a gap of 0.96 eV, with the Fermi level within 0.05 eV of its upper edge."]}}